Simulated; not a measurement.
{"material": "amorphous SiO₂/largely crystalline HfO₂ with an oxide layer of 75% Ba and 25% Cs", "family": "dipole layers between amorphous silica and largely crystalline hafnia", "design": {"dopant": "Ba", "codopant": "Cs", "share": 25}, "added_cations_1e14_per_cm2": {"Ba": 5.44, "Cs": 1.81}, "method": "Learned potentials made this structure. NEP89 quenched the two films, and PET-MAD relaxed them, and then, with every mass set to 25 u, melted the middle of the stack at 5000 K, held it at 3200 K for 4.5 ps, cooled it to 1400 K in 9 ps and then to 100 K, and relaxed it. r²SCAN at 500 eV (PAW, Γ point, dipole correction) then relaxed it for up to 12 steps, towards 0.12 eV/Å. Atoms tagged 0 stayed where the potentials put them, and those tagged 2 moved as one body. The undoped stacks' and crystalline oxides' values were calculated beforehand in the DFT code, with the same PAW files. A threshold shift is the vacuum step of a blank, which is the same stack with a layer of HfO₂, less this stack's.", "check_against_measurements": "This method missed its check: for six elements, differences between mean shifts were 0.32 V off, where 0.25 was allowed and predicting no change gives 0.44. That supports a large change's direction, and not its size. The other quantities are unchecked. No measured shift was compared for Ba. No measured shift was compared for Cs.", "limits": "There is no silicon channel, gate metal or fixed charge, and the layer was put at the interface by hand. The potentials have no explicit long-range electrostatics. PET-MAD's energies favour large dipoles more than r²SCAN's do, so it probably exaggerates differences between layers. The slab's free faces can set its gap. The melt's height is fixed by an assumed volume for each oxide, which the added thickness mostly repeats.", "note": "This is one small glass. Its step scatters from glass to glass by 0.6 to 1.2 V, depending on the layer, so only the mean of many is a prediction. A state's shares are as the DFT code divides it among the atoms, and another division would give other shares.", "zero_of_the_shifts": "The blank only adds HfO₂ to HfO₂, which should shift nothing, yet its vacuum step lies 0.26 ± 0.05 V from that of the stack with no layer, for an unknown cause. So the zero of these shifts is unsure by about that much, and those from the blank were mostly more negative than the measured ones.", "threshold_shift_of_all_cells_V": {"mean": -1.542, "standard_error": 0.089, "cells": 127, "mean_from_the_stack_with_no_layer": -1.273}, "r2SCAN": {"vacuum_step_hafnia_less_silica_eV": 0.339, "slab_gap_eV": 3.092, "highest_filled_state_shares": {"O": 0.84, "Si": 0.0, "Hf": 0.0, "Ba": 0.15, "Cs": 0.0}, "lowest_empty_state_shares": {"O": 0.68, "Si": 0.25, "Hf": 0.0, "Ba": 0.06, "Cs": 0.01}, "threshold_shift_V": -1.983, "largest_force_left_eV_per_angstrom": 0.107, "dopants": {"Ba": {"effective_coordination_number": 4.38, "oxygen_bond_angstrom": 2.617, "share_of_its_oxygens_on_Si": 0.53, "share_of_its_oxygens_on_Hf": 0.53}, "Cs": {"effective_coordination_number": 5.78, "oxygen_bond_angstrom": 3.074, "share_of_its_oxygens_on_Si": 0.55, "share_of_its_oxygens_on_Hf": 0.45}}, "Si_O_Si_bridges": 43, "oxygens_on_one_Si": 10, "O_O_bonds": 0}, "structure_from_the_learned_potentials": {"cell_angstrom": [10.5, 10.5, 30.0], "elements": "O O O O O O Si Si Si O O O Si O Si Si Si Si O O O O O Si O O O Si O O Si O O O Si O O O Si O O Si O O O O O Si Si O Si O O O O O Si O O Si O Si O Si Si Si O O Si O O O O Hf Hf O Hf Hf O O Hf O O O Hf O O O O O O O Hf O Hf O O O O O Hf Hf O O O Hf Hf Hf O Hf O Hf O O O Hf O Hf O O O O O Hf O O O O O Hf O O Hf O Hf O O O Hf O O Hf Hf O Ba O Cs O Ba Ba O Ba O O Ba O Ba Cs O", "tags": "110011000000110100011000011101011011011011000001000010111000010101010111122221121222212121222121212221222112111121121212212111122212111111112212111111111111111", "positions_angstrom": [[0.904, 5.515, 11.805], [3.349, 5.534, 10.887], [2.245, 6.961, 6.029], [9.739, 0.756, 5.242], [0.276, 1.298, 10.943], [6.701, 8.805, 10.54], [4.377, 3.445, 6.81], [8.325, 4.834, 6.59], [2.793, 5.748, 6.957], [3.972, 4.904, 6.178], [1.731, 2.239, 8.88], [9.006, 8.667, 5.57], [5.23, 0.669, 11.972], [1.228, 3.031, 14.288], [6.05, 4.673, 8.818], [7.43, 9.2, 11.97], [5.438, 9.182, 6.646], [8.047, 7.608, 6.367], [8.058, 1.578, 7.013], [4.211, 1.157, 13.049], [4.154, 7.95, 10.277], [2.16, 9.079, 7.779], [0.265, 2.458, 6.819], [9.608, 6.411, 8.601], [4.755, 3.789, 8.37], [6.982, 3.569, 9.628], [2.91, 4.86, 13.415], [9.595, 0.299, 10.424], [3.973, 8.956, 5.971], [8.958, 4.766, 12.424], [6.451, 1.424, 6.89], [8.374, 1.154, 9.717], [3.02, 9.879, 16.941], [10.213, 9.863, 7.449], [9.94, 4.95, 11.211], [10.365, 3.721, 10.218], [1.187, 9.284, 5.372], [5.592, 5.948, 9.649], [4.533, 9.245, 17.112], [9.506, 5.06, 7.703], [9.408, 6.122, 10.175], [2.341, 4.734, 11.903], [5.422, 9.258, 8.289], [1.712, 4.614, 7.429], [3.032, 2.526, 6.696], [6.487, 8.022, 6.24], [5.645, 2.652, 6.178], [4.017, 6.453, 9.74], [9.346, 2.083, 6.153], [3.34, 6.514, 8.269], [2.411, 8.58, 6.243], [6.914, 4.845, 7.437], [6.396, 10.222, 12.701], [8.411, 7.38, 7.976], [0.097, 9.578, 9.818], [8.864, 10.005, 11.639], [1.036, 2.599, 10.329], [0.404, 7.352, 8.372], [8.251, 6.157, 5.653], [1.647, 2.975, 7.451], [6.047, 0.08, 6.087], [2.265, 4.127, 14.812], [5.942, 1.275, 8.423], [6.873, 1.915, 9.702], [10.173, 9.781, 5.828], [5.231, 9.123, 9.888], [8.738, 3.546, 5.669], [4.583, 10.358, 10.69], [0.667, 8.96, 8.393], [6.16, 1.767, 11.145], [3.461, 3.675, 15.837], [1.914, 1.944, 17.373], [3.195, 5.703, 18.345], [2.112, 4.462, 23.226], [9.109, 4.456, 23.232], [0.36, 0.321, 22.934], [0.365, 7.046, 24.327], [6.913, 7.874, 20.652], [7.416, 9.298, 19.276], [7.363, 5.571, 22.947], [9.014, 0.117, 19.588], [7.363, 0.322, 22.941], [5.614, 5.902, 24.758], [0.344, 3.042, 22.743], [3.861, 1.793, 24.327], [0.478, 4.091, 18.777], [2.11, 0.653, 24.744], [9.295, 1.833, 20.609], [5.608, 3.09, 24.711], [2.079, 9.633, 21.247], [2.12, 8.346, 24.69], [3.879, 8.295, 22.738], [0.356, 1.794, 24.326], [10.388, 6.934, 19.352], [3.87, 7.048, 24.326], [1.448, 5.073, 15.903], [9.115, 8.343, 24.704], [4.958, 8.07, 16.133], [2.116, 5.906, 24.75], [2.103, 3.092, 24.693], [5.615, 9.707, 23.222], [0.739, 8.107, 20.613], [9.111, 0.648, 24.752], [3.864, 0.322, 22.932], [5.62, 8.344, 24.702], [7.422, 2.961, 20.381], [5.841, 0.161, 19.234], [5.614, 4.457, 23.235], [2.446, 6.947, 20.865], [3.686, 8.616, 20.456], [2.241, 4.167, 21.133], [9.152, 5.422, 18.841], [5.606, 0.647, 24.75], [3.746, 3.422, 19.082], [9.131, 4.343, 21.014], [7.359, 1.794, 24.334], [5.727, 1.741, 20.634], [9.11, 9.707, 23.225], [7.629, 6.555, 19.494], [9.118, 5.9, 24.756], [3.869, 3.043, 22.746], [9.367, 9.294, 21.057], [3.867, 5.57, 22.942], [2.319, 3.912, 17.643], [7.491, 1.334, 18.948], [7.604, 4.004, 18.761], [6.89, 4.906, 14.963], [9.102, 3.091, 24.71], [7.357, 3.04, 22.749], [2.113, 9.711, 23.218], [10.489, 10.39, 18.366], [0.361, 5.568, 22.941], [3.74, 5.415, 20.267], [5.557, 9.505, 21.086], [1.98, 0.363, 18.584], [2.003, 8.758, 19.071], [5.086, 6.972, 20.562], [9.102, 5.924, 16.982], [3.782, 2.321, 20.704], [5.351, 4.262, 21.063], [0.359, 8.293, 22.741], [7.367, 7.047, 24.333], [0.386, 3.175, 20.609], [7.369, 8.292, 22.744], [9.358, 4.248, 15.152], [0.771, 8.946, 14.667], [5.886, 2.123, 15.302], [3.802, 0.48, 19.618], [1.288, 7.542, 16.872], [0.115, 8.091, 12.663], [5.564, 0.043, 17.203], [5.91, 5.76, 17.097], [1.723, 1.72, 20.219], [4.746, 8.739, 18.682], [2.182, 0.65, 14.739], [7.859, 7.966, 12.862], [6.515, 5.671, 12.799], [8.008, 8.784, 15.979], [2.158, 3.22, 11.33]]}, "structure_after_r2SCAN": {"cell_angstrom": [10.5, 10.5, 30.0], "elements": "O O O O O O Si Si Si O O O Si O Si Si Si Si O O O O O Si O O O Si O O Si O O O Si O O O Si O O Si O O O O O Si Si O Si O O O O O Si O O Si O Si O Si Si Si O O Si O O O O Hf Hf O Hf Hf O O Hf O O O Hf O O O O O O O Hf O Hf O O O O O Hf Hf O O O Hf Hf Hf O Hf O Hf O O O Hf O Hf O O O O O Hf O O O O O Hf O O Hf O Hf O O O Hf O O Hf Hf O Ba O Cs O Ba Ba O Ba O O Ba O Ba Cs O", "tags": "110011000000110100011000011101011011011011000001000010111000010101010111122221121222212121222121212221222112111121121212212111122212111111112212111111111111111", "positions_angstrom": [[0.877, 5.465, 11.789], [3.29, 5.551, 10.788], [2.245, 6.961, 6.029], [9.739, 0.756, 5.242], [0.286, 1.298, 10.943], [6.73, 8.814, 10.501], [4.377, 3.445, 6.81], [8.325, 4.834, 6.59], [2.793, 5.748, 6.957], [3.972, 4.904, 6.178], [1.731, 2.239, 8.88], [9.006, 8.667, 5.57], [5.281, 0.682, 11.938], [1.35, 3.027, 14.007], [6.05, 4.673, 8.818], [7.445, 9.195, 11.942], [5.438, 9.182, 6.646], [8.047, 7.608, 6.367], [8.058, 1.578, 7.013], [4.279, 1.267, 12.968], [4.176, 7.961, 10.262], [2.16, 9.079, 7.779], [0.265, 2.458, 6.819], [9.608, 6.411, 8.601], [4.755, 3.789, 8.37], [6.996, 3.563, 9.593], [3.033, 4.902, 13.273], [9.604, 0.312, 10.411], [3.973, 8.956, 5.971], [8.893, 4.718, 12.357], [6.451, 1.424, 6.89], [8.422, 1.164, 9.644], [3.365, 9.802, 16.581], [10.213, 9.863, 7.449], [9.912, 4.915, 11.188], [10.355, 3.707, 10.175], [1.187, 9.284, 5.372], [5.602, 5.955, 9.634], [4.872, 9.153, 16.701], [9.506, 5.06, 7.703], [9.418, 6.12, 10.164], [2.341, 4.731, 11.828], [5.422, 9.258, 8.289], [1.712, 4.614, 7.429], [3.032, 2.526, 6.696], [6.487, 8.022, 6.24], [5.645, 2.652, 6.178], [4.034, 6.469, 9.724], [9.346, 2.083, 6.153], [3.34, 6.514, 8.269], [2.411, 8.58, 6.243], [6.914, 4.845, 7.437], [6.384, 10.179, 12.678], [8.411, 7.38, 7.976], [0.105, 9.583, 9.807], [8.85, 10.047, 11.617], [1.033, 2.598, 10.32], [0.404, 7.352, 8.372], [8.251, 6.157, 5.653], [1.647, 2.975, 7.451], [6.047, 0.08, 6.087], [2.42, 4.05, 14.6], [5.942, 1.275, 8.423], [6.918, 1.913, 9.676], [10.173, 9.781, 5.828], [5.252, 9.134, 9.888], [8.738, 3.546, 5.669], [4.61, 10.381, 10.663], [0.667, 8.96, 8.393], [6.271, 1.727, 11.127], [3.659, 3.529, 15.514], [2.198, 1.823, 17.05], [3.563, 5.587, 18.043], [2.501, 4.363, 22.843], [9.498, 4.357, 22.849], [0.75, 0.222, 22.551], [0.755, 6.947, 23.944], [7.309, 7.816, 20.296], [7.787, 9.216, 18.89], [7.752, 5.472, 22.564], [9.369, 0.035, 19.223], [7.752, 0.223, 22.558], [6.004, 5.803, 24.375], [0.734, 2.944, 22.36], [4.251, 1.694, 23.944], [0.807, 3.981, 18.432], [2.5, 0.554, 24.361], [9.648, 1.74, 20.243], [5.998, 2.991, 24.328], [2.474, 9.551, 20.856], [2.51, 8.247, 24.307], [4.268, 8.196, 22.356], [0.746, 1.695, 23.943], [10.786, 6.826, 19.032], [4.259, 6.949, 23.943], [1.669, 4.958, 15.738], [9.505, 8.244, 24.321], [5.255, 7.982, 15.697], [2.505, 5.807, 24.367], [2.493, 2.993, 24.31], [6.005, 9.608, 22.839], [1.124, 8.03, 20.258], [9.501, 0.549, 24.369], [4.254, 0.223, 22.549], [6.009, 8.245, 24.319], [7.772, 2.882, 19.999], [6.214, 0.07, 18.833], [6.004, 4.358, 22.852], [2.828, 6.859, 20.516], [4.076, 8.501, 20.065], [2.613, 4.062, 20.753], [9.533, 5.346, 18.51], [5.996, 0.548, 24.367], [4.14, 3.286, 18.719], [9.504, 4.254, 20.638], [7.749, 1.695, 23.951], [6.102, 1.635, 20.243], [9.5, 9.608, 22.842], [8.015, 6.493, 19.145], [9.508, 5.801, 24.373], [4.259, 2.944, 22.363], [9.725, 9.192, 20.675], [4.256, 5.471, 22.559], [2.638, 3.792, 17.365], [7.859, 1.254, 18.538], [7.987, 3.926, 18.377], [7.071, 4.906, 14.922], [9.492, 2.992, 24.327], [7.747, 2.942, 22.366], [2.503, 9.613, 22.836], [10.844, 10.26, 18.027], [0.751, 5.469, 22.558], [4.116, 5.315, 19.949], [5.936, 9.411, 20.687], [2.344, 0.244, 18.256], [2.386, 8.645, 18.703], [5.483, 6.874, 20.152], [9.507, 5.943, 16.679], [4.153, 2.194, 20.338], [5.775, 4.168, 20.674], [0.749, 8.194, 22.358], [7.757, 6.949, 23.95], [0.743, 3.06, 20.258], [7.758, 8.193, 22.361], [9.493, 4.143, 15.002], [0.865, 8.938, 14.47], [6.151, 2.136, 15.106], [4.177, 0.366, 19.235], [1.557, 7.448, 16.581], [0.107, 8.051, 12.551], [5.924, -0.068, 16.804], [6.205, 5.839, 17.066], [2.086, 1.616, 19.861], [5.123, 8.614, 18.261], [2.297, 0.633, 14.554], [7.917, 7.953, 12.789], [6.441, 5.777, 12.925], [8.388, 8.756, 15.814], [2.195, 3.224, 11.248]]}, "run_times": ["melt and quench of 2 cells with the learned potential PET-MAD, 64 runs (159 atoms): 1,975 to 6,452 s each on 4 vCPUs (AMD EPYC, Intel Xeon).", "r²SCAN relaxation, 127 runs (159 atoms): 155 to 1,009 s each on 16 vCPUs (AMD EPYC, Intel Xeon).", "HSE06 single point, 4 runs (159 atoms): 439 to 896 s each on 16 vCPUs (AMD EPYC, Intel Xeon).", "r²SCAN relaxation (159 atoms): 468 s on 16 vCPUs (AMD EPYC)."]}